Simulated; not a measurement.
{"formula": "C12H14Br2N2Zn", "space_group": "C2/c", "property": "effective masses", "method": {"name": "r²SCAN+rVV10 without spin–orbit coupling or phonons, as the bare bands' conductivity masses, averaged over each edge's carriers at 300 K", "program": "The DFT code and BoltzTraP2 26.3.1"}, "notes": ["A carrier's mass is the harmonic mean over directions.", "The distance to the next band is the least at one k-point, among the states within 0.1 eV of the edge.", "Values are capped at 50 mₑ. A heavier mass is only rough, and the interpolation's noise can make it far too light.", "Coordinates of k are in the reciprocal axes of the conventional cell.", "The remaining notes are on the crystal's structure and ground state.", "In a crystal of molecules, the gap in r²SCAN+rVV10 was typically 35 to 45% narrower than by G₀W₀ in our tests."], "structure": {"cell": {"a": 24.946, "b": 4.842, "c": 12.014, "beta": 111.37}, "sites": [["N", "8f", 0.0602, 0.1953, 0.2132], ["H", "8f", 0.0442, 0.244, 0.1242], ["H", "8f", 0.0654, 0.376, 0.2599], ["H", "8f", 0.0843, 0.1998, 0.5856], ["H", "8f", 0.1535, 0.2705, 0.4088], ["H", "8f", 0.1748, 0.4676, 0.6425], ["H", "8f", 0.2446, 0.0051, 0.4654], ["H", "8f", 0.2554, 0.3652, 0.832], ["Zn", "4e", 0, 0.9654, 0.25], ["C", "8f", 0.114, 0.0508, 0.244], ["C", "8f", 0.1196, 0.1561, 0.6687], ["C", "8f", 0.1587, 0.109, 0.351], ["C", "8f", 0.1706, 0.305, 0.7009], ["C", "8f", 0.2096, 0.0406, 0.8821], ["C", "8f", 0.2157, 0.2481, 0.8076], ["Br", "8f", 0.0488, 0.3208, 0.919]], "relaxed_in": "r²SCAN+rVV10", "starting_structure": "a measured one from the Crystallography Open Database"}, "values": {"electron_mass_mₑ": 3.5, "electron_masses_by_direction_mₑ": {"along b": 1.6, "at 18° from c": 6.7, "at 18° from the normal to the bc plane": 12}, "electron_density_of_states_mass_mₑ": 3.9, "effective_density_of_conduction_states_at_300_K_per_cm3": 1.9e+20, "conduction_bottom_at": "Γ", "distance_to_the_next_conduction_band_eV": 0.0, "hole_mass_mₑ": 4.4, "hole_masses_by_direction_mₑ": {"along b": 1.8, "at 3° from the normal to the bc plane": 9.6, "at 3° from c": "over 50"}, "hole_density_of_states_mass_mₑ": 6.8, "effective_density_of_valence_states_at_300_K_per_cm3": 4.5e+20, "valence_top_at": "near k = (0.07, 0.47, −0.11)", "distance_to_the_next_valence_band_eV": 0.0}, "ground_state": {"method": "r²SCAN+rVV10", "program": "dft", "energy_above_hull_meV_per_atom": 133, "magnetic_order": "none"}, "notes_on_the_results": {"notes": ["Holes, whose edge lies at a point near k = (0.07, 0.47, −0.11): 1.79 mₑ along b, 9.59 at 3° from the normal to the bc plane and 69 at 3° from c, with a harmonic mean of 4.43. Their density-of-states mass, with all bands and valleys, is 6.83 mₑ. At the edge's own wavevector, the next band lies 0.04 eV lower. Among the states within 0.1 eV of the edge, that vertical distance falls to zero.", "The remaining notes are on the crystal's structure and ground state.", "Its volume ends 7% smaller than in the measured structure from which it began. The calculation leaves out thermal and zero-point expansion."], "on_the_method": {"known_error": "We have no test on crystals of molecules or on bands as narrow as its electrons' and holes', whose masses depend strongly on the functional, and whose real carriers often hop as small polarons."}}, "run_times": {"this_property": ["r²SCAN+rVV10 single point with band energies, 6 runs (62 atoms, 15 k-points): from 13 s (bands at 1 k-point) to 48 s (bands at 320 k-points) on 16 vCPUs, summing to 3.2 min.", "BoltzTraP2, band interpolation and Boltzmann transport (62 atoms, 10 bands, 271 irreducible k-points): 8 s on 4 vCPUs (AMD EPYC).", "Together these used 51 vCPU-minutes."]}}